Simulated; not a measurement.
{"formula": "SrIr3Si7", "space_group": "R-3c", "property": "electric field gradients and quadrupole couplings", "method": {"name": "r²SCAN", "program": "dft", "known_error": "These runs use's own PAW data, which differ from the ground state's."}, "notes": ["The gradients are for atoms at rest. Vzz is the tensor's principal value of largest size. A coupling is the size of eQVzz/h, for the isotope's tabulated quadrupole moment Q (Stone, IAEA, INDC(NDS)-0833, 2021). A site's number counts its element's sites in the structure's order.", "Spin–orbit coupling is left out, which can move the gradients at and beside Ir. In our tests it moved some heavy elements' by next to nothing, and Bi's in Bi₂Se₃ by over half."], "caution": "Some of these results are doubtful; see the notes after them.", "structure": {"cell": {"a": 7.666, "c": 20.2}, "sites": [["Sr", "6b", 0, 0, 0], ["Ir", "18e", 0.3186, 0, 0.25], ["Si", "6a", 0, 0, 0.25], ["Si", "36f", 0.0124, 0.1998, 0.1379]], "relaxed_in": "r²SCAN", "starting_structure": "a calculated one from the Alexandria database"}, "values": {"sites": {"Sr": {"Vzz_1e21_V_per_m2": 5.25, "asymmetry": 0.0, "isotope": "87Sr", "quadrupole_coupling_size_MHz": 38.7, "highest_NQR_line_MHz": 6.45}, "Ir": {"Vzz_1e21_V_per_m2": 5.96, "asymmetry": 0.88, "Vzz_axis": "towards a neighbouring Si", "isotope": "191Ir", "quadrupole_coupling_size_MHz": 118, "highest_NQR_line_MHz": 65.9}, "Si1": {"Vzz_1e21_V_per_m2": 5.06, "asymmetry": 0.0}, "Si2": {"Vzz_1e21_V_per_m2": 4.4, "asymmetry": 0.55}}}, "ground_state": {"method": "r²SCAN", "program": "dft", "energy_above_hull_meV_per_atom": 12, "magnetic_order": "none"}, "notes_on_the_results": {"notes": ["By Löwdin's projections in the DFT code, Ir's d orbitals hold 8.08 electrons, and dxy + dx²−y² − (dxz + dyz)/2 − dz² is +0.12, with z along the axis of Vzz. These counts move charge from anions to cations, so they compare only between sites with like neighbours, and to about 0.03 electron. A positive imbalance makes Vzz more positive, but uneven p orbitals, which aren't counted, often outweigh it.", "The gradient at Ir is less sure than the known error says.", "At Sr, Si1 and Si2, a coarser mesh of k-points may change the gradient by up to a quarter, or by 0.04 × 10²¹ V/m² where it is small.", "Where the asymmetry is near 1, Vzz's sign and axis say little."]}, "run_times": {"this_property": ["r²SCAN single point with electric field gradients (22 atoms, 700 k-points): 2.8 min on 4 vCPUs (Intel Xeon).", "r²SCAN single point with electric field gradients on a coarser k-mesh as a check (22 atoms, 320 k-points): 47 s on 4 vCPUs (Intel Xeon).", "r²SCAN single point (22 atoms, 320 k-points): 13 s on 16 vCPUs (AMD EPYC).", "Together these used 18 vCPU-minutes."]}}